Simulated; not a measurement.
{"formula": "PtAu2Zn2", "space_group": "Cmmm", "property": "Bader charges", "method": {"name": "r²SCAN, with Bader's analysis of the density", "program": "our DFT code", "known_error": "In our tests on over 100 crystals, our DFT code's and VASP's mean charges of an element differed by 0.01 e in the median, and by about 0.3 e at most, in perchlorates, where our DFT code's match a calculation with all the electrons."}, "notes": ["A Bader charge is not an oxidation state: in a salt it's usually smaller, and in an alloy it also counts how the atoms share the space.", "Our own script averages the atoms' charges, and gives any maximum of the density on a bond between two like atoms of a non-metal or metalloid to those atoms.", "Electrons between the atoms, as in an electride, count as an atom's unless the density has a maximum there.", "The values leave out spin–orbit coupling."], "values": {"mean_charges_e": {"Pt": -0.7, "Au": -0.31, "Zn": 0.66}, "mean_basin_volumes_Å3": {"Pt": 18.4, "Au": 19.8, "Zn": 10.6}}, "structure": {"cell": {"a": 3.528, "b": 15.833, "c": 2.836}, "sites": [["Pt", "2a", 0, 0, 0], ["Au", "4i", 0, 0.1822, 0], ["Zn", "4j", 0, 0.4112, 0.5]], "relaxed_in": "r²SCAN", "starting_structure": "a calculated one from the Alexandria database"}, "ground_state": {"method": "r²SCAN", "program": "our DFT code", "energy_above_hull_meV_per_atom": 22, "magnetic_order": "none"}, "run_times": {"this_property": ["Our DFT code, r²SCAN single point with Bader charges (5 atoms, 1,152 k-points): 22 s on 4 vCPUs (AMD EPYC)."]}}